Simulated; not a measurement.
{"formula": "Ca3Y3N5", "space_group": "P-1", "property": "refractive index and optical absorption", "method": {"name": "r²SCAN by independent particles, moved to HSE06's gap, without excitons, local fields, phonons or spin–orbit coupling", "program": "dft", "known_error": "In our tests on 54 crystals with direct gaps over 1.2 eV, it missed the refractive index measured below the gap by 3% on average, while Abbe numbers were about a quarter too high, and absorption near the edge was often only half the measured."}, "caution": "Some of these results are doubtful; see the notes after them.", "structure": {"cell": {"a": 6.107, "b": 7.033, "c": 9.35, "alpha": 79.06, "beta": 79.04, "gamma": 72.45}, "sites": [["Ca", "2i", 0.1988, 0.4125, 0.1056], ["Ca", "2i", 0.2309, 0.2428, 0.7426], ["Ca", "2i", 0.2626, 0.0806, 0.4099], ["Y", "2i", 0.2353, 0.7874, 0.7425], ["Y", "2i", 0.2364, 0.5879, 0.4445], ["Y", "2i", 0.2411, 0.9472, 0.0734], ["N", "2i", 0.019, 0.7559, 0.9897], ["N", "2i", 0.0218, 0.5829, 0.6634], ["N", "2i", 0.0232, 0.9109, 0.3161], ["N", "2i", 0.4875, 0.7326, 0.517], ["N", "2i", 0.4941, 0.9042, 0.8485]], "relaxed_in": "r²SCAN", "starting_structure": "a calculated one from the Alexandria database"}, "values": {"refractive_index_at_long_wavelengths": 2.71, "electronic_permittivity": 7.36, "refractive_index_at_589_nm": 2.9, "refractive_index_at_589_nm_by_polarisation": {"at 42° from a": 2.62, "at 41° from c": 2.93, "at 48° from b": 3.12}, "birefringence_at_long_wavelengths": 0.088, "birefringence_at_589_nm": 0.498, "abbe_number": null, "onset_of_direct_absorption_at_1_per_μm_eV": 0.79, "onset_above_band_gap_eV": 0.04, "onset_of_direct_absorption_at_10_per_μm_eV": 2.04, "direct_absorption_at_589_nm_per_μm": 11, "efficiency_of_an_ideal_solar_cell_0.5_μm_thick_by_direct_absorption_percent": 22.7}, "ground_state": {"method": "r²SCAN", "program": "dft", "energy_above_hull_meV_per_atom": 91, "magnetic_order": "none"}, "notes_on_the_results": {"notes": ["Every transition is moved up by 0.41 eV, which makes the least direct gap 0.75 eV, as in HSE06. That is also its band gap.", "The transition across r²SCAN's least direct gap, at Γ, is weak: its Kane energy 2|p|²/m is 0.42 eV, as a mean over polarisations. No transition at that point up to 3.0 eV higher has a mean Kane energy of 1 eV.", "Some polarisation reaches 1 per μm at 0.75 eV, and at 1.27 eV all of them do, a spread of 0.52 eV. The first polarisation lies at 40° from a and the last at 34° from b, 75° apart.", "Up to 8 eV, the mean ε₂, smoothed by 0.1 eV, has peaks of 5.4 at 3.8 eV and 4.9 at 6.9 eV.", "Light of 589 nm lies above the direct gap, so the index there is the real part of a complex one, which we haven't tested and which can change fast with the wavelength. The mean index rises by 0.0649 from 656 to 486 nm, for an Abbe number of 29.3, which doesn't count, since the crystal absorbs at or near those wavelengths.", "Sunlight (AM1.5G) offers 57.6 mA/cm² above the band gap of 0.75 eV, of which a film 500 nm thick on a mirror, with no reflection at its front, absorbs 52.6. With only the radiative loss of a perfect absorber with that gap, a film's efficiency would be 22.7%. That is as uncertain as the absorption near the edge.", "The shift exceeds the gap that it corrects, so the strength of the absorption near the edge is uncertain.", "The onsets share the error of HSE06's gap. In our tests on 27 semiconductors to which it gave under 1 eV, HSE06 missed the measured gap by 0.2 eV on average.", "The remaining notes are on the crystal's structure and ground state.", "In r²SCAN, a gap as narrow as this crystal's is often half the real one, or less."]}, "run_times": {"this_property": ["HSE06 single point with band energies (22 atoms, 60 k-points, bands at 7 k-points): 39 s on 32 vCPUs (AMD EPYC).", "r²SCAN single point with independent-particle optics (22 atoms, 100 k-points, 50-point k-mesh for the optics, 223 bands, k·p interpolation between the k-points): 53 s on 16 vCPUs (AMD EPYC).", "r²SCAN single point with independent-particle optics (22 atoms, 100 k-points, 1 k-point for the optics, 87 empty bands): 31 s on 16 vCPUs (AMD EPYC).", "Together these used 43 vCPU-minutes."]}}